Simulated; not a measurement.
{"material": "AlN with Mg on 8.33% of the cation sites and Ti on 8.33% of the cation sites, stress-free", "wanted": "its permittivity, stiffness and piezoelectric constants", "series": ["AlN with n Mg on cation sites and n Ti on cation sites, in a cell of 48 formula units, stress-free: the number n changes", "Wurtzites with 4 Mg on cation sites and 4 Ti on cation sites, in a cell of 48 formula units, stress-free: the host changes", "AlN with 4 X on cation sites and 4 Ti on cation sites, in a cell of 48 formula units, stress-free: the element X changes", "AlN with 4 Mg on cation sites and 4 X on cation sites, in a cell of 48 formula units, stress-free: the element X changes"], "method": "Plane-wave PAW DFT in our DFT code, at 0 K, in a neutral periodic cell of 48 formula units, Al40Mg4Ti4N48, with a smooth cutoff centred at 570 eV (510 in HSE06). Structures were searched with the learned potential PET-MAD, and relaxed on the forces of r²SCAN+rVV10. The cations are in one fixed quasi-random arrangement. The cell's a and c are relaxed, and it keeps its hexagonal shape. Values in r²SCAN, PBEsol, LDA and HSE06 are each relaxed again in that functional, on its own lattice. Gaps are between the last filled and the first empty level on four k-points that include Γ, after a search for lower electronic states. Optical permittivities and Born charges are by perturbation theory, on k-points that our DFT code refines. The ions' harmonic response, the stiffness and the Berry phases are by finite differences on the k-point (¼, ¼, ¼), and in HSE06 on those four points.", "definitions": "Permittivities are relative and at fixed strain, stiffnesses are at fixed field, and piezoelectric constants are the proper ones. All are those of one domain, with no part from moving walls, hopping defects or a change of phase. Axis 3 is c, from a cation to the anion that it bonds along c, and the tensors are averaged about it. d33f = e33/C33 and e31f = e31 − e33·C13/C33 are a clamped film's, kt² = e33²/(e33² + ε₀·ε33·C33), and the sound speed is the longitudinal one at open circuit. The effective polar frequency is that at which one vibration with all the Born charges' strength would give the ions' part of the permittivity. The shifts are means along axis 3, for a field or a strain along it, and linearity is tested only there. Coordinations are Hoppe's effective ones.", "known_errors": ["Mean errors of r²SCAN+rVV10 against measurements at room temperature, with marks that were set beforehand: undoped wurtzites' stiffness, 5% on 15 values (mark 10%); undoped wurtzites' piezoelectric constants, 17% on 6 values (mark 20%); undoped wurtzites' static permittivity, 8% on 5 values (mark 15%); AlScN's stiffness, 5% on 14 values (mark 10%) and 8% on 6 changes with doping (mark 50%); AlScN's piezoelectric constants e, 10% on 11 values (mark 20%) and 22% on 2 changes with doping (mark 50%); AlScN's piezoelectric constants d, 13% on 7 values (mark 30%); d33 in wurtzite alloys other than AlScN, 57% on 4 values (mark 30%), which misses; their gain in d33, 37% on 6 changes with doping (mark 50%); AlN alloys' coupling, 36% on 7 values (mark 30%) and 65% on 2 changes with doping (mark 50%), which misses; AlN alloys' sound speed, 6% on 5 values (mark 7%) and 20% on 3 changes with doping (mark 50%); AlN alloys' static permittivity, 19% on 8 values (mark 20%); wurtzites' optical permittivity, 12% on 11 values (mark 10%) and 37% on 5 changes with doping (mark 50%), which misses.", "For AlN and its alloys alone, the sizes were off by these amounts: static permittivity −35 to +15% (9 values); constants e −13 to +24% (14 values); constants d −22 to +28% (9 values); coupling −4 to +94% (7 values); stiffness −16 to +14% (19 values); optical permittivity −6 to −3% (3 values).", "Most alloys' measured values are films' or resonators', and laboratories differ by up to about half, so that error may not all be the method's. Strained films, GaN's piezoelectric constants and hosts other than AlN, GaN and ZnO weren't checked against measurements.", "Against denser k-meshes, in three alloys, the semilocal permittivities, stiffnesses and e33 moved by 0.2% at most, and the shears' e by under 2%.", "In 8 polar cells VASP, along our DFT code's patterns of shifts, differed on average by 12.6% in the ions' part of ε33, 1.2% in e33 and 0.3% in C33.", "In 12 nitride alloys, the standard deviation between two or three quasi-random arrangements was 0 to 8% in e33, 1 to 12% in d33f and 0 to 5% in ε33."], "phases": {"wurtzite": {"static_permittivity_33": {"r²SCAN+rVV10": 10.92, "r²SCAN": 10.94, "PBEsol": 11.77, "LDA": 11.51, "HSE06": 10.87}, "static_permittivity_11": {"r²SCAN+rVV10": 8.55, "r²SCAN": 8.58, "PBEsol": 9.13, "LDA": 8.93, "HSE06": 8.48}, "optical_permittivity_33": {"r²SCAN+rVV10": 4.9, "r²SCAN": 4.88, "PBEsol": 5.38, "LDA": 5.29, "HSE06": 4.71}, "optical_permittivity_11": {"r²SCAN+rVV10": 4.58, "r²SCAN": 4.56, "PBEsol": 4.99, "LDA": 4.91, "HSE06": 4.43}, "e33_C_per_m2": {"r²SCAN+rVV10": 1.83, "r²SCAN": 1.77, "PBEsol": 1.93, "LDA": 2.02, "HSE06": 1.84}, "e31_C_per_m2": {"r²SCAN+rVV10": -0.6, "r²SCAN": -0.57, "PBEsol": -0.64, "LDA": -0.67, "HSE06": -0.59}, "e15_C_per_m2": {"r²SCAN+rVV10": -0.27, "r²SCAN": -0.25, "PBEsol": -0.29, "LDA": -0.31, "HSE06": -0.26}, "d33_pm_per_V": {"r²SCAN+rVV10": 8.1, "r²SCAN": 7.7, "PBEsol": 9.7, "LDA": 9.9, "HSE06": 8.2}, "d31_pm_per_V": {"r²SCAN+rVV10": -3.0, "r²SCAN": -2.9, "PBEsol": -3.6, "LDA": -3.7, "HSE06": -3.0}, "d15_pm_per_V": {"r²SCAN+rVV10": -2.4, "r²SCAN": -2.2, "PBEsol": -2.8, "LDA": -2.9, "HSE06": -2.3}, "d33f_pm_per_V": {"r²SCAN+rVV10": 5.88, "r²SCAN": 5.67, "PBEsol": 6.78, "LDA": 6.82, "HSE06": 5.94}, "e31f_C_per_m2": {"r²SCAN+rVV10": -1.28, "r²SCAN": -1.22, "PBEsol": -1.41, "LDA": -1.5, "HSE06": -1.28}, "thickness_coupling_kt2_percent": {"r²SCAN+rVV10": 10.0, "r²SCAN": 9.4, "PBEsol": 11.1, "LDA": 11.9, "HSE06": 10.2}, "C33_GPa": {"r²SCAN+rVV10": 312, "r²SCAN": 312, "PBEsol": 285, "LDA": 296, "HSE06": 310}, "C11_GPa": {"r²SCAN+rVV10": 368, "r²SCAN": 367, "PBEsol": 342, "LDA": 358, "HSE06": 368}, "C12_GPa": {"r²SCAN+rVV10": 142, "r²SCAN": 139, "PBEsol": 138, "LDA": 147, "HSE06": 142}, "C13_GPa": {"r²SCAN+rVV10": 116, "r²SCAN": 113, "PBEsol": 114, "LDA": 122, "HSE06": 117}, "C44_GPa": {"r²SCAN+rVV10": 112, "r²SCAN": 113, "PBEsol": 102, "LDA": 106, "HSE06": 113}, "sound_speed_along_c_km_per_s": {"r²SCAN+rVV10": 10.24, "r²SCAN": 10.23, "PBEsol": 9.87, "LDA": 9.99, "HSE06": 10.21}, "gap_eV": {"r²SCAN+rVV10": 2.28, "r²SCAN": 2.28, "PBEsol": 1.98, "LDA": 1.97, "HSE06": 3.3}, "lattice_constants_A": {"r²SCAN+rVV10": [3.147, 4.979], "r²SCAN": [3.151, 4.987], "PBEsol": [3.156, 4.984], "LDA": [3.131, 4.941], "HSE06": [3.148, 4.975]}, "what_explains_them_in_r²SCAN+rVV10": {"c_over_a": 1.582, "mean_u": 0.3849, "least_and_most_buckling_of_a_column_A": [0.44, 0.63], "volume_per_cation_site_A3": 21.35, "density_g_per_cm3": 3.306, "by_element": {"Al": {"coordination": 4.0, "bond_A": 1.891, "bader_charge_e": 2.5, "born_charge_11_33_e": [2.58, 2.74], "shift_against_N_pm_per_MV_per_cm": 0.24, "shift_against_N_pm_per_percent_of_strain": 0.97}, "Mg": {"coordination": 4.0, "bond_A": 2.043, "bader_charge_e": 1.69, "born_charge_11_33_e": [1.82, 2.12], "shift_against_N_pm_per_MV_per_cm": 0.25, "shift_against_N_pm_per_percent_of_strain": 1.36}, "Ti": {"coordination": 3.9, "bond_A": 1.923, "bader_charge_e": 2.05, "born_charge_11_33_e": [3.4, 3.86], "shift_against_N_pm_per_MV_per_cm": 0.34, "shift_against_N_pm_per_percent_of_strain": 1.96}, "N": {"coordination": 3.9, "bond_A": 1.902, "bader_charge_e": -2.39, "born_charge_11_33_e": [-2.58, -2.78]}}, "largest_shear_stress_that_the_held_shape_leaves_GPa": 0.2, "effective_polar_frequency_11_33_per_cm": [650, 567], "ions'_part_of_the_permittivity_33": {"linear": 6.02, "between fields of ±1 MV/cm": 6.01}, "with_the_ions_clamped": {"e33_C_per_m2": -0.48, "C33_GPa": 434}, "ions'_part_of_e33_C_per_m2": {"linear": 2.31, "between strains of ±0.5%": 2.31}}}}, "changes": {"from": "AlN, stress-free", "the wurtzite phase's static permittivity along c": {"r²SCAN+rVV10": 1.77, "r²SCAN": 1.77, "PBEsol": 1.98, "LDA": 1.98, "HSE06": 1.72, "methods_agree_on_the_sign": "yes"}, "the wurtzite phase's e33, in C/m²": {"r²SCAN+rVV10": 0.32, "r²SCAN": 0.31, "PBEsol": 0.34, "LDA": 0.38, "HSE06": 0.31, "methods_agree_on_the_sign": "yes"}, "the wurtzite phase's d33 with its plane clamped, in pm/V": {"r²SCAN+rVV10": 1.96, "r²SCAN": 1.86, "PBEsol": 2.3, "LDA": 2.39, "HSE06": 1.92, "methods_agree_on_the_sign": "yes"}, "the wurtzite phase's thickness coupling kt², in %": {"r²SCAN+rVV10": 3.2, "r²SCAN": 3.0, "PBEsol": 3.5, "LDA": 4.0, "HSE06": 3.1, "methods_agree_on_the_sign": "yes"}, "the wurtzite phase's C33, in GPa": {"r²SCAN+rVV10": -72, "r²SCAN": -72, "PBEsol": -69, "LDA": -75, "HSE06": -71, "methods_agree_on_the_sign": "yes"}}, "r²SCAN+rVV10_structure_of_the_wurtzite_phase": {"cell_A": [[9.441, 0.0, 0.0], [0.0, 10.902, 0.0], [0.0, 0.0, 9.958]], "fractional_positions": {"Al": "0.9995 0.9992 0.9990; 0.1668 0.2478 0.9982; 0.0026 0.1637 0.2511; 0.1639 0.4101 0.2509; 0.9999 0.9990 0.5020; 0.1663 0.2464 0.5027; 0.9992 0.1661 0.7505; 0.1641 0.4129 0.7494; 0.0027 0.5005 0.9954; 0.1642 0.7523 0.9972; 0.0003 0.6680 0.2543; 0.1645 0.9217 0.2520; 0.9985 0.5011 0.5055; 0.1602 0.7557 0.5039; 0.9999 0.6682 0.7500; 0.1652 0.9185 0.7520; 0.3334 0.9988 0.9973; 0.5009 0.2506 0.9994; 0.3328 0.1671 0.2500; 0.4995 0.4088 0.2499; 0.4996 0.2450 0.5029; 0.3346 0.1626 0.7515; 0.3324 0.4969 0.0023; 0.4993 0.7517 0.9940; 0.5025 0.9255 0.2541; 0.5036 0.7562 0.5037; 0.4991 0.9175 0.7513; 0.8324 0.2493 0.9948; 0.6648 0.1628 0.2526; 0.6679 0.9989 0.5026; 0.8335 0.2458 0.5029; 0.6653 0.1664 0.7505; 0.8341 0.4170 0.7517; 0.6645 0.4994 0.9932; 0.8368 0.7517 0.9952; 0.8336 0.9224 0.2535; 0.6696 0.4997 0.5054; 0.8366 0.7530 0.5039; 0.6699 0.6690 0.7497; 0.8357 0.9172 0.7512", "Mg": "0.3323 0.0013 0.5002; 0.5012 0.4130 0.7487; 0.3325 0.6696 0.7526; 0.6674 0.0007 0.9956", "Ti": "0.3305 0.6688 0.2377; 0.3311 0.4980 0.4948; 0.8355 0.4142 0.2460; 0.6693 0.6697 0.2470", "N": "0.9989 0.0014 0.1907; 0.1643 0.2491 0.1895; 0.9993 0.1662 0.4413; 0.1575 0.4144 0.4402; 0.9994 0.0028 0.6918; 0.1654 0.2481 0.6932; 0.9994 0.1670 0.9420; 0.1671 0.4156 0.9422; 0.0038 0.5019 0.1907; 0.1604 0.7528 0.1920; 0.9983 0.6639 0.4424; 0.1540 0.9126 0.4366; 0.0000 0.4994 0.6943; 0.1549 0.7562 0.6904; 0.0011 0.6647 0.9427; 0.1650 0.9169 0.9452; 0.3327 0.0004 0.1928; 0.5017 0.2472 0.1923; 0.3318 0.1805 0.4357; 0.5077 0.4157 0.4414; 0.3310 0.9981 0.7044; 0.4990 0.2371 0.6880; 0.3334 0.1676 0.9447; 0.4975 0.4186 0.9562; 0.3310 0.4940 0.2011; 0.5025 0.7555 0.1915; 0.3327 0.6728 0.4358; 0.5111 0.9129 0.4392; 0.3204 0.4947 0.6769; 0.5120 0.7534 0.6890; 0.3313 0.6640 0.9666; 0.4899 0.9105 0.9399; 0.6692 0.0008 0.2014; 0.8343 0.2477 0.1914; 0.6687 0.1670 0.4427; 0.8346 0.4154 0.4391; 0.6697 0.9999 0.6945; 0.8344 0.2520 0.6920; 0.6669 0.1797 0.9378; 0.8351 0.4186 0.9462; 0.6641 0.4987 0.1914; 0.8377 0.7521 0.1918; 0.6696 0.6653 0.4384; 0.8347 0.9160 0.4439; 0.6792 0.5061 0.6904; 0.8350 0.7504 0.6923; 0.6681 0.6668 0.9459; 0.8456 0.9107 0.9382"}}, "run_times": ["one phase's search with PET-MAD, and its r²SCAN+rVV10 relaxations in our DFT code, 2 runs (96 atoms): 142 to 218 s each on 4 vCPUs (AMD EPYC).", "r²SCAN+rVV10 relaxations and responses to fields and strains, for 1 phase, in our DFT code (96 atoms): 686 s on 16 vCPUs (AMD EPYC).", "the phases relaxed again in r²SCAN, in our DFT code, with steps from PET-MAD (96 atoms): 53 s on 8 vCPUs (AMD EPYC).", "r²SCAN relaxations and responses to fields and strains, for 1 phase, in our DFT code (96 atoms): 842 s on 16 vCPUs (Intel Xeon).", "the phases relaxed again in PBEsol, in our DFT code, with steps from PET-MAD (96 atoms): 47 s on 8 vCPUs (AMD EPYC).", "PBEsol relaxations and responses to fields and strains, for 1 phase, in our DFT code (96 atoms): 456 s on 16 vCPUs (Intel Xeon).", "the phases relaxed again in LDA, in our DFT code, with steps from PET-MAD (96 atoms): 34 s on 8 vCPUs (AMD EPYC).", "LDA relaxations and responses to fields and strains, for 1 phase, in our DFT code (96 atoms): 298 s on 16 vCPUs (AMD EPYC).", "HSE06 relaxations and responses to fields and strains, for 1 phase, in our DFT code (96 atoms): 122 s on one H200."]}